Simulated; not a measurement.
{"formula": "K2UBr4F2", "space_group": "C2/m", "property": "effective masses", "method": {"name": "r²SCAN+U without spin–orbit coupling or phonons, as the bare bands' conductivity masses, averaged over each edge's carriers at 300 K", "program": "The DFT code and BoltzTraP2 26.3.1"}, "notes": ["A carrier's mass is the harmonic mean over directions.", "The distance to the next band is the least at one k-point, among the states within 0.1 eV of the edge.", "A density-of-states mass is that of one band with both spins which would hold as many carriers.", "The moments are held in their order, which a real crystal may have lost at 300 K. Another order, even of nearly the same energy, can halve or double a heavy mass.", "Values are capped at 50 mₑ. A heavier mass is only rough, and the interpolation's noise can make it far too light.", "These masses can depend strongly on the U, and with the same U two codes differed by a quarter in one of our tests. Real carriers in such a crystal may hop as small polarons, which are left out.", "In reality an actinide's 5f bands are much changed by spin–orbit coupling and by correlation, which are left out, so the figures for any edge that is made of them are only a rough guide.", "Coordinates of k are in the reciprocal axes of the conventional cell.", "The remaining notes are on the crystal's structure and ground state.", "The ground state's moments on uranium are the spins alone, without the orbital moments that spin–orbit coupling brings. The real moments on uranium, and their order, may be quite different, or they may vanish.", "In our tests on UO₂, CeO₂ and CeF₃, the gap in r²SCAN+U was about 1 to 3 eV too narrow (against the measured gaps in Chen and Kaltsoyannis, J. Phys. Chem. C 126, 11426, 2022; Lukens et al., Chemical Science, 2023; and Itoh et al., Journal of Luminescence, 2009).", "With spin–orbit coupling a gap in r²SCAN+U is usually too narrow, so it needn't be nearer the real one than the gap without.", "r²SCAN+U can choose the wrong magnetic order, or give one to a crystal that really has none."], "caution": "Some of these results are doubtful; see the notes after them.", "values": {"electron_mass_mₑ": "over 50", "electron_masses_by_direction_mₑ": {"along b": "over 50", "at 16° from a": "over 50", "at 16° from the normal to the ab plane": "over 50"}, "electron_density_of_states_mass_mₑ": 21, "effective_density_of_conduction_states_at_300_K_per_cm3": 2.4e+21, "conduction_bottom_at": "zone-boundary point k = (1, 0, 0)", "distance_to_the_next_conduction_band_of_its_spin_eV": 0.0, "distance_to_the_conduction_bottom_of_the_other_spin_eV": 0.64, "hole_mass_mₑ": 3.8, "hole_masses_by_direction_mₑ": {"along b": 2.5, "at 29° from [101]": 4.0, "at 10° from [10−1]": 7.7}, "hole_density_of_states_mass_mₑ": 2.1, "effective_density_of_valence_states_at_300_K_per_cm3": 7.6e+19, "valence_top_at": "zone-boundary point k = (0, 0, 0.5)", "distance_to_the_next_valence_band_of_its_spin_eV": 0.23, "distance_to_the_valence_top_of_the_other_spin_eV": 0.87}, "structure": {"cell": {"a": 11.964, "b": 7.999, "c": 5.643, "beta": 99.57}, "sites": [["K", "4i", 0.3258, 0, 0.678], ["U", "2a", 0, 0, 0], ["Br", "8j", 0.1111, 0.2606, 0.7855], ["F", "4i", 0.1362, 0, 0.2811]], "relaxed_in": "r²SCAN+U (U = 1 eV on uranium)", "starting_structure": "a calculated one from the Alexandria database"}, "ground_state": {"method": "r²SCAN+U", "program": "dft", "energy_above_hull_meV_per_atom": 45, "magnetic_order": "ferromagnetic", "kind_of_order_is_decided_in_this_method": false}, "notes_on_the_results": {"notes": ["Electrons, whose edge lies at the zone-boundary point k = (1, 0, 0): 51 mₑ along b, 100 at 16° from a and 200 at 16° from the normal to the ab plane, with a harmonic mean of 87. Their density-of-states mass, that of one band with both spins which would hold as many carriers as all their valleys do, is 20.9 mₑ. At the edge's own wavevector, the next band of its spin lies 0.02 eV higher. Among the states within 0.1 eV of the edge, that vertical distance falls to zero. The other spin's edge lies about 0.64 eV higher.", "The remaining notes are on the crystal's structure and ground state.", "The magnetic order is undecided, since the lowest states are too close to rank with confidence.", "The gap depends on the order: in r²SCAN+U and on the same k-points, another state, with opposed spins and no net moment, has a gap that is 0.06 eV wider."], "on_the_method": {"known_error": "We have no test on magnets or on bands as narrow as its electrons' and holes', whose masses depend strongly on the functional and the U, and whose real carriers often hop as small polarons."}}, "run_times": {"this_property": ["r²SCAN+U single point with band energies, 4 runs (9 atoms, 180 k-points, spin-polarised): from 34 s (bands at 67 k-points) to 1.7 min (bands at 320 k-points) on 16 vCPUs (Intel Xeon), summing to 4.7 min.", "BoltzTraP2, band interpolation and Boltzmann transport (9 atoms, 6 bands, 178 irreducible k-points): 5 s on 4 vCPUs (AMD EPYC).", "Together these used 75 vCPU-minutes."]}}